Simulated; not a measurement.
{"formula": "ZnBeTe2", "space_group": "R3m", "property": "piezoelectric response", "method": {"name": "r²SCAN+rVV10, from the Berry phases and stresses of strained cells, the Born charges and the vibrations at Γ, at 0 K, with the response to a field in r²SCAN", "program": "dft", "known_error": "In our tests of r²SCAN on three crystals like wurtzite, d₃₃ was 2 to 20% from the measured one, and a soft crystal's coefficients, or those whose electrons' and atoms' parts largely cancel, can be much further off."}, "notes": ["The coefficients are the independent ones of one domain, in Voigt's notation, with x along a and y in the plane of a and b. e is for a held strain, and d for a free crystal. Both change sign in the inverted crystal.", "The values leave out spin–orbit coupling.", "The remaining notes are on the crystal's structure and ground state.", "The gap in r²SCAN+rVV10 is typically 20 to 30% too narrow, by our tests.", "With spin–orbit coupling a gap in r²SCAN+rVV10 is usually too narrow, so it needn't be nearer the real one than the gap without."], "caution": "Some of these results are doubtful; see the notes after them.", "structure": {"cell": {"a": 4.146, "c": 20.369}, "sites": [["Zn", "3a", 0, 0, 0], ["Be", "3a", 0, 0, 0.4988], ["Te", "3a", 0, 0, 0.1286], ["Te", "3a", 0, 0, 0.6184]], "relaxed_in": "r²SCAN+rVV10", "starting_structure": "a calculated one from the Alexandria database"}, "values": {"largest_longitudinal_e_C_per_m2": 0.16, "largest_longitudinal_d_pC_per_N": 2.0, "largest_shear_d_pC_per_N": 3.6, "size_of_hydrostatic_d_pC_per_N": 0.1, "largest_longitudinal_g_mV_m_per_N": 23.6, "largest_thickness_coupling_k2_percent": 0.3, "largest_shear_thickness_coupling_k2_percent": 0.6, "largest_clamped_film_e31f_C_per_m2": 0.13, "largest_harvesting_figure_GPa": 0.22, "e_C_per_m2": {"e15": 0.09, "e22": 0.12, "e31": 0.04, "e33": -0.11}, "d_pC_per_N": {"d15": 2.1, "d22": 1.4, "d31": 0.6, "d33": -1.3}, "elastic_constants_GPa": {"C11": 102, "C12": 34.2, "C13": 29.3, "C33": 116, "C44": 28.3, "C14": -8.8}}, "ground_state": {"method": "r²SCAN+rVV10", "program": "dft", "energy_above_hull_meV_per_atom": 28, "magnetic_order": "none"}, "notes_on_the_results": {"notes": ["The longitudinal e is largest in size along (x, y, z) = (0.00, 0.95, 0.33), at +0.16 C/m². Of that, +0.71 comes from the electrons with the atoms held, and −0.55 from the atoms' shifts, to which the vibration at 196 cm⁻¹ (63% Zn and 37% Te, by kinetic energy) gives −0.31.", "A plate's most nearly longitudinal thickness vibration has a coupling k² of up to 0.3%, with the plate's normal along (x, y, z) = (0.00, 0.95, 0.31). Along it, the static permittivity with the cell held is 9.3, and the stiffness against stretching is 109 GPa. A shear thickness vibration's k² is up to 0.6%, with the normal along a. Its motion is along (x, y, z) = (0.00, 0.81, −0.59), with an e of 0.14 C/m² in size and a stiffness at zero field of 40.3 GPa. The static permittivity along that normal is 9.3.", "In a film that its substrate holds in the plane, the transverse coefficient e₃₁,f, which is the charge on its faces for a stretch in the plane, is up to 0.13 C/m² in size, with the film's normal along (x, y, z) = (0.00, 0.96, 0.29). With that normal, e₃₁,f is −0.13 C/m² for a stretch along (x, y, z) = (1.00, 0.00, 0.00), against −0.11 for one across that. Of the −0.13, −0.53 comes from the electrons with the atoms held, and +0.40 from the atoms' shifts, to which the vibration at 196 cm⁻¹ (63% Zn and 37% Te, by kinetic energy) gives +0.30. The harvesting figure e₃₁,f²/ε is up to 0.22 GPa, with the normal along (x, y, z) = (0.00, 0.96, 0.29), where the film's relative permittivity is 9.3.", "In size, the largest longitudinal d is 2.0 pC/N, along (x, y, z) = (0.00, 0.94, 0.33). The largest voltage coefficient g of a plate with electrodes on its faces, which is d over the free crystal's permittivity, both along its normal, is 23.6 mV m/N, along (x, y, z) = (0.00, 0.94, 0.33). The largest shear coefficient of any cut is 3.6 pC/N in size, with the field along a, and the shear in a plane that contains the field. The hydrostatic coefficient, which is the polarisation that an equal pressure on all sides gives, is 0.1 pC/N in size. For a field along the polar axis, in whichever sense gives the larger result, the least of the three principal strain coefficients is −0.6 pC/N. That is no further from zero than its error of 0.8 pC/N, so its sign isn't settled.", "The electrons' and the atoms' parts largely cancel, so e and the figures that follow from it are rough."]}, "run_times": {"this_property": ["r²SCAN+rVV10 finite-difference Γ-point phonons with their ground state (4 atoms, 196 k-points): 24 s on 16 vCPUs (Intel Xeon).", "r²SCAN DFPT permittivity and Born charges with their ground state (4 atoms, 196 k-points, further k-points of its own for the field's response): 33 s on 4 vCPUs (Intel Xeon).", "r²SCAN+rVV10 single point with Berry-phase polarisation, 5 runs (4 atoms, 6×6×6 k-mesh): 7 to 10 s each on 4 vCPUs (Intel Xeon), summing to 45 s.", "Together these used 12 vCPU-minutes."]}}